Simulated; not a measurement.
{"material": "amorphous SiO₂/largely crystalline HfO₂ with an oxide layer of 75% Al and 25% Ag", "family": "dipole layers between amorphous silica and largely crystalline hafnia", "design": {"dopant": "Al", "codopant": "Ag", "share": 25}, "added_cations_1e14_per_cm2": {"Ag": 1.81, "Al": 5.44}, "method": "Learned potentials made this structure. NEP89 quenched the two films, and PET-MAD relaxed them, and then, with every mass set to 25 u, melted the middle of the stack at 5000 K, held it at 3200 K for 4.5 ps, cooled it to 1400 K in 9 ps and then to 100 K, and relaxed it. r²SCAN at 500 eV (PAW, Γ point, dipole correction) then relaxed it for up to 12 steps, towards 0.12 eV/Å. Atoms tagged 0 stayed where the potentials put them, and those tagged 2 moved as one body. The undoped stacks' and crystalline oxides' values were calculated beforehand in the DFT code, with the same PAW files. A threshold shift is the vacuum step of a blank, which is the same stack with a layer of HfO₂, less this stack's.", "check_against_measurements": "This method missed its check: for six elements, differences between mean shifts were 0.32 V off, where 0.25 was allowed and predicting no change gives 0.44. That supports a large change's direction, and not its size. The other quantities are unchecked. No measured shift was compared for Ag. Measured with Al alone, in other stacks: +40 mV for each 10¹⁴/cm² (Suarez-Segovia et al., IEEE Electron Device Letters), and +0.12 V for 0.56 nm of its oxide (Zheng et al., IEEE Transactions on Electron Devices, 2022).", "limits": "There is no silicon channel, gate metal or fixed charge, and the layer was put at the interface by hand. The potentials have no explicit long-range electrostatics. PET-MAD's energies favour large dipoles more than r²SCAN's do, so it probably exaggerates differences between layers. The slab's free faces can set its gap. The melt's height is fixed by an assumed volume for each oxide, which the added thickness mostly repeats.", "note": "This is one small glass. Its step scatters from glass to glass by 0.6 to 1.2 V, depending on the layer, so only the mean of many is a prediction. A state's shares are as the DFT code divides it among the atoms, and another division would give other shares.", "zero_of_the_shifts": "The blank only adds HfO₂ to HfO₂, which should shift nothing, yet its vacuum step lies 0.26 ± 0.05 V from that of the stack with no layer, for an unknown cause. So the zero of these shifts is unsure by about that much, and those from the blank were mostly more negative than the measured ones.", "threshold_shift_of_all_cells_V": {"mean": -0.353, "standard_error": 0.078, "cells": 125, "mean_from_the_stack_with_no_layer": -0.095}, "r2SCAN": {"vacuum_step_hafnia_less_silica_eV": 0.083, "slab_gap_eV": 3.136, "highest_filled_state_shares": {"O": 0.87, "Si": 0.0, "Hf": 0.04, "Ag": 0.09, "Al": 0.0}, "lowest_empty_state_shares": {"O": 0.51, "Si": 0.18, "Hf": 0.01, "Ag": 0.29, "Al": 0.01}, "threshold_shift_V": -1.349, "largest_force_left_eV_per_angstrom": 0.367, "dopants": {"Ag": {"effective_coordination_number": 4.32, "oxygen_bond_angstrom": 2.505, "share_of_its_oxygens_on_Si": 0.73, "share_of_its_oxygens_on_Hf": 0.36}, "Al": {"effective_coordination_number": 4.3, "oxygen_bond_angstrom": 1.825, "share_of_its_oxygens_on_Si": 0.35, "share_of_its_oxygens_on_Hf": 0.65}}, "Si_O_Si_bridges": 42, "oxygens_on_one_Si": 12, "O_O_bonds": 0}, "structure_from_the_learned_potentials": {"cell_angstrom": [10.5, 10.5, 28.0], "elements": "O O Si O O O O O O Si Si O Si Si Si O O O Si O O O Si O O O Si Si O O Si O O O Si O Si O O Si O O O O O Si O Si O Si Si O O Si Si Si O O O O O Si O O O O Si Si O O O O Hf O O Hf Hf O O Hf O O O Hf O O O O O O O O O Hf O O O Hf Hf O O Hf O Hf O O Hf O Hf O Hf O O O Hf O Hf Hf O O O O O Hf Hf O Hf Hf Hf Hf O O O O O O Hf O O O O Hf O O O O O Ag O Al Al Al Al O O Al O Ag O O O Al", "tags": "011110111000001011111011111000010110111000100010011000110110111011010101211221211111222112112222112221111222212121111222221121121111112211222222111111111111111111", "positions_angstrom": [[4.499, 5.243, 7.832], [3.266, 3.754, 11.602], [9.089, 5.47, 12.635], [9.717, 0.772, 14.303], [3.613, 8.453, 12.091], [5.368, 9.921, 7.661], [9.229, 4.292, 13.696], [1.936, 2.598, 9.581], [9.13, 8.684, 11.063], [0.792, 3.009, 8.482], [7.914, 2.068, 6.208], [8.447, 5.785, 8.341], [2.76, 0.124, 5.467], [0.438, 2.083, 5.697], [7.612, 7.141, 8.664], [2.792, 8.955, 5.054], [1.356, 8.073, 10.766], [8.204, 8.511, 8.37], [9.7, 9.69, 14.046], [7.045, 0.02, 11.589], [2.412, 1.349, 12.073], [0.823, 3.657, 5.313], [3.023, 8.208, 10.608], [6.241, 1.251, 9.61], [6.629, 7.919, 11.638], [8.366, 2.173, 11.093], [4.876, 4.027, 11.488], [3.788, 9.513, 7.855], [1.086, 4.467, 7.763], [6.609, 2.054, 5.203], [2.963, 7.455, 5.885], [3.644, 6.785, 10.002], [4.731, 3.863, 5.577], [8.933, 4.76, 11.16], [4.786, 5.915, 9.261], [4.02, 1.155, 5.049], [6.259, 6.692, 12.682], [10.047, 8.83, 15.366], [0.325, 9.21, 12.93], [8.201, 5.135, 6.884], [9.337, 1.757, 5.454], [6.716, 5.608, 6.315], [0.489, 3.119, 11.617], [8.079, 3.522, 6.912], [2.84, 0.066, 7.087], [6.01, 0.874, 8.077], [6.108, 6.891, 9.075], [5.057, 2.26, 5.735], [9.622, 5.495, 6.114], [9.548, 3.278, 10.847], [6.842, 1.575, 11.115], [3.342, 8.028, 7.362], [1.396, 0.926, 5.007], [5.08, 5.308, 6.302], [2.053, 2.672, 11.241], [3.393, 6.432, 15.771], [7.493, 1.018, 7.398], [5.744, 2.653, 11.675], [7.749, 6.272, 13.176], [1.676, 6.366, 5.902], [5.211, 4.558, 10.006], [7.745, 9.105, 11.93], [9.868, 3.069, 9.257], [4.261, 6.503, 5.504], [3.423, 9.361, 9.477], [10.228, 6.647, 12.434], [0.707, 5.04, 6.251], [0.068, 8.121, 11.77], [0.707, 1.94, 7.279], [5.405, 5.365, 12.317], [5.08, 1.998, 7.348], [7.046, 1.954, 13.863], [9.122, 4.636, 21.454], [4.018, 2.354, 14.224], [9.226, 10.374, 19.242], [3.87, 2.05, 22.559], [7.37, 2.051, 22.561], [5.416, 4.772, 19.233], [5.619, 5.999, 22.934], [9.209, 8.951, 17.386], [2.514, 6.097, 17.096], [2.1, 4.903, 19.34], [5.798, 7.342, 18.939], [7.553, 6.38, 18.915], [0.366, 8.773, 21.178], [9.123, 3.194, 22.983], [3.87, 8.772, 21.175], [0.733, 8.189, 17.452], [6.656, 4.488, 14.968], [3.874, 6.051, 20.976], [3.852, 3.765, 16.897], [7.308, 5.054, 17.34], [7.364, 8.771, 21.176], [9.115, 9.885, 21.461], [7.368, 6.052, 20.976], [9.116, 0.751, 22.934], [7.765, 2.627, 18.246], [0.743, 6.643, 18.836], [5.618, 9.889, 21.464], [7.375, 3.522, 21.168], [2.119, 3.192, 22.977], [0.585, 0.977, 18.957], [5.602, 10.068, 19.352], [1.862, 3.859, 17.675], [8.243, 9.178, 13.462], [0.371, 6.053, 20.974], [5.623, 4.639, 21.452], [5.619, 0.754, 22.94], [0.367, 7.296, 22.564], [1.851, 0.397, 14.842], [3.869, 7.297, 22.564], [5.774, 1.851, 16.319], [9.114, 8.44, 22.988], [5.365, 1.993, 18.912], [6.677, 6.262, 15.74], [2.368, 2.088, 18.584], [5.85, 3.38, 17.616], [0.369, 2.049, 22.558], [2.118, 5.997, 22.93], [3.873, 3.521, 21.166], [2.118, 0.75, 22.931], [0.366, 0.802, 20.975], [3.074, 7.957, 15.071], [7.211, 0.757, 18.763], [7.365, 7.296, 22.565], [2.054, 10.199, 19.399], [3.887, 0.586, 18.827], [2.118, 9.884, 21.459], [0.117, 1.823, 15.739], [4.072, 6.408, 18.883], [4.525, 10.385, 13.969], [8.947, 4.807, 19.352], [2.454, 7.476, 19.322], [9.025, 3.054, 15.948], [3.876, 0.802, 20.977], [2.118, 8.44, 22.987], [1.891, 9.414, 16.261], [1.633, 3.156, 15.612], [7.366, 0.802, 20.977], [0.371, 3.522, 21.164], [5.616, 8.443, 22.993], [2.122, 4.636, 21.452], [9.119, 5.999, 22.932], [5.621, 3.196, 22.979], [7.973, 7.442, 16.673], [3.311, 5.295, 14.645], [0.044, 2.666, 17.887], [9.001, 10.461, 9.097], [4.866, 6.54, 16.513], [9.079, 3.842, 17.771], [3.323, 3.626, 15.199], [7.918, 3.312, 14.559], [3.044, 0.952, 13.668], [0.092, 5.117, 17.404], [0.343, 0.222, 17.03], [5.584, 1.448, 14.658], [3.439, 10.071, 17.147], [10.179, 6.381, 15.594], [5.576, 7.43, 13.979], [9.234, 7.544, 18.947], [7.729, 10.222, 17.172], [4.212, 8.631, 13.733]]}, "structure_after_r2SCAN": {"cell_angstrom": [10.5, 10.5, 28.0], "elements": "O O Si O O O O O O Si Si O Si Si Si O O O Si O O O Si O O O Si Si O O Si O O O Si O Si O O Si O O O O O Si O Si O Si Si O O Si Si Si O O O O O Si O O O O Si Si O O O O Hf O O Hf Hf O O Hf O O O Hf O O O O O O O O O Hf O O O Hf Hf O O Hf O Hf O O Hf O Hf O Hf O O O Hf O Hf Hf O O O O O Hf Hf O Hf Hf Hf Hf O O O O O O Hf O O O O Hf O O O O O Ag O Al Al Al Al O O Al O Ag O O O Al", "tags": "011110111000001011111011111000010110111000100010011000110110111011010101211221211111222112112222112221111222212121111222221121121111112211222222111111111111111111", "positions_angstrom": [[4.499, 5.243, 7.832], [3.246, 3.718, 11.522], [9.082, 5.239, 12.622], [9.742, 0.528, 14.148], [3.554, 8.359, 12.035], [5.368, 9.921, 7.661], [9.129, 3.957, 13.553], [1.952, 2.562, 9.527], [9.137, 8.247, 10.967], [0.792, 3.009, 8.482], [7.914, 2.068, 6.208], [8.447, 5.785, 8.341], [2.76, 0.124, 5.467], [0.438, 2.083, 5.697], [7.65, 7.171, 8.636], [2.792, 8.955, 5.054], [1.361, 7.802, 10.662], [8.235, 8.535, 8.302], [9.762, 9.446, 13.89], [7.238, -0.244, 11.341], [2.418, 1.26, 11.946], [0.823, 3.657, 5.313], [2.998, 8.11, 10.542], [6.283, 1.146, 9.637], [6.653, 7.695, 11.547], [8.42, 2.048, 10.994], [4.864, 3.943, 11.38], [3.788, 9.513, 7.855], [1.086, 4.467, 7.763], [6.609, 2.054, 5.203], [2.963, 7.455, 5.885], [3.686, 6.732, 9.964], [4.731, 3.863, 5.577], [8.893, 4.672, 11.098], [4.849, 5.913, 9.233], [4.02, 1.155, 5.049], [6.302, 6.512, 12.611], [10.196, 8.584, 15.181], [0.345, 9.0, 12.736], [8.201, 5.135, 6.884], [9.337, 1.757, 5.454], [6.716, 5.608, 6.315], [0.497, 3.055, 11.56], [8.079, 3.522, 6.912], [2.84, 0.066, 7.087], [6.01, 0.874, 8.077], [6.132, 6.918, 9.004], [5.057, 2.26, 5.735], [9.622, 5.495, 6.114], [9.538, 3.196, 10.804], [6.907, 1.446, 11.339], [3.342, 8.028, 7.362], [1.396, 0.926, 5.007], [5.08, 5.308, 6.302], [2.055, 2.618, 11.173], [3.55, 6.133, 15.578], [7.493, 1.018, 7.398], [5.648, 2.56, 11.507], [7.778, 6.109, 13.2], [1.676, 6.366, 5.902], [5.287, 4.561, 9.958], [7.816, 8.842, 11.802], [9.869, 3.081, 9.217], [4.261, 6.503, 5.504], [3.378, 9.317, 9.466], [10.286, 6.38, 12.478], [0.707, 5.04, 6.251], [0.089, 7.81, 11.679], [0.707, 1.94, 7.279], [5.416, 5.224, 12.281], [5.08, 1.998, 7.348], [7.039, 1.583, 13.122], [9.32, 4.258, 21.232], [4.123, 2.073, 14.009], [9.416, 10.018, 19.016], [4.069, 1.671, 22.337], [7.569, 1.672, 22.339], [5.622, 4.336, 18.943], [5.818, 5.62, 22.712], [9.373, 8.636, 17.198], [2.68, 5.706, 16.88], [2.307, 4.539, 19.115], [5.99, 6.94, 18.742], [7.759, 6.014, 18.717], [0.565, 8.394, 20.956], [9.321, 2.816, 22.761], [4.068, 8.393, 20.953], [0.896, 7.837, 17.231], [6.683, 4.227, 14.761], [4.073, 5.672, 20.754], [4.065, 3.383, 16.62], [7.556, 4.749, 17.079], [7.563, 8.392, 20.954], [9.313, 9.506, 21.239], [7.567, 5.674, 20.754], [9.314, 0.372, 22.712], [7.908, 2.312, 18.027], [0.932, 6.289, 18.626], [5.816, 9.51, 21.242], [7.573, 3.143, 20.946], [2.318, 2.813, 22.755], [0.773, 0.638, 18.756], [5.789, 9.724, 19.147], [2.052, 3.493, 17.464], [8.291, 8.939, 13.346], [0.569, 5.674, 20.752], [5.821, 4.26, 21.23], [5.817, 0.375, 22.718], [0.565, 6.917, 22.342], [1.931, 0.099, 14.623], [4.067, 6.918, 22.342], [6.466, 1.852, 15.573], [9.313, 8.062, 22.766], [5.531, 1.482, 18.187], [6.848, 6.0, 15.507], [2.559, 1.72, 18.364], [6.085, 3.12, 17.262], [0.567, 1.67, 22.336], [2.316, 5.618, 22.708], [4.071, 3.142, 20.944], [2.317, 0.371, 22.709], [0.565, 0.423, 20.752], [3.165, 7.657, 14.921], [7.387, 0.416, 18.551], [7.563, 6.917, 22.343], [2.21, 9.824, 19.161], [4.052, 0.17, 18.583], [2.316, 9.505, 21.237], [0.242, 1.539, 15.545], [4.262, 6.015, 18.66], [4.631, 10.169, 13.765], [9.133, 4.44, 19.136], [2.66, 7.109, 19.074], [9.143, 2.735, 15.744], [4.074, 0.423, 20.755], [2.316, 8.061, 22.765], [1.973, 9.106, 16.053], [1.78, 2.861, 15.381], [7.564, 0.423, 20.755], [0.569, 3.143, 20.942], [5.814, 8.064, 22.771], [2.32, 4.257, 21.23], [9.317, 5.62, 22.71], [5.819, 2.818, 22.757], [8.186, 7.143, 16.405], [3.459, 5.028, 14.426], [0.221, 2.331, 17.667], [8.799, 10.512, 9.219], [5.02, 6.24, 16.322], [9.253, 3.515, 17.544], [3.455, 3.366, 14.957], [7.822, 2.863, 14.473], [3.086, 0.71, 13.463], [0.275, 4.768, 17.213], [0.48, -0.088, 16.83], [5.67, 1.148, 14.211], [3.584, 9.743, 16.872], [10.332, 6.053, 15.407], [5.633, 7.274, 13.889], [9.408, 7.195, 18.738], [7.876, 9.907, 16.957], [4.262, 8.414, 13.623]]}, "run_times": ["melt and quench of 2 cells with the learned potential PET-MAD, 64 runs (162 atoms): 2,179 to 6,500 s each on 4 vCPUs (AMD EPYC, Intel Xeon).", "r²SCAN relaxation, 127 runs (162 atoms): 92 to 948 s each on 16 vCPUs (AMD EPYC, Intel Xeon).", "HSE06 single point, 4 runs (162 atoms): 328 to 1,134 s each on 16 vCPUs (AMD EPYC, Intel Xeon)."]}